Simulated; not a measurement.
{"formula": "YMgRh2Si2", "space_group": "P-3m1", "property": "relaxed structure and formation energy", "method": {"name": "r²SCAN", "program": "dft", "known_error": "On alloys and other crystals with few anions or none in our tests, it missed measured formation enthalpies by 0.05 eV per atom and volumes by 1.5% on average. Its competing phases and elements may have used any of our builds. Put on one zero, their energies agreed within 0.13 meV per atom in nine of ten, but about one magnetic run in fifty ended in another state."}, "notes": ["A learned potential took the relaxation's first steps, and DFT finished it. No distortion of lower symmetry was looked for, except any that an order of spins or orbitals brings, so the crystal may be unstable against one.", "The hull is built from a list of measured and predicted phases of these elements, in the same method. Most of those were relaxed by a learned potential and then loosely by DFT, which in a few left the potential's cell as it was.", "In our tests the cohesive energies of 22 transition metals missed by 0.4 eV per atom on average, and a compound carries its elements' errors in proportion.", "The states at the Fermi level are averaged over about 0.1 eV.", "The formation energy is relative to hcp Y (ferromagnetic in r²SCAN, unlike the real metal; the moments lower that metal by about 40 meV per Y atom), hcp Mg, fcc Rh and diamond Si.", "Our list of phases has no other structure of this formula, so none was compared."], "values": {"formation_energy_eV_per_atom": -0.915, "energy_above_hull_meV_per_atom": 80, "cohesive_energy_eV_per_atom": 5.26, "band_gap_eV": 0.0, "states_at_fermi_level_per_eV_per_atom": 0.38, "unenhanced_sommerfeld_coefficient_mJ_per_K2_per_mol_of_atoms": 0.89, "density_g_per_cm3": 6.18, "volume_Å3_per_atom": 16.79, "magnetic_order": "none", "dimensions_of_bonding": 3, "is_polar": false, "nearest_neighbours_Å": {"Rh–Si": 2.46, "Mg–Rh": 2.6, "Y–Si": 3.03}, "neighbours": {"Y": "6 Si at 3.03 Å, 2 Mg at 3.34 Å and 6 Rh at 3.38 Å", "Mg": "6 Rh at 2.60 Å, 6 Si at 2.84 Å and 2 Y at 3.34 Å", "Rh": "4 Si (1 at 2.46 and 3 at 2.47 Å), 3 Mg at 2.60 Å, 3 Rh at 3.09 Å and 3 Y at 3.38 Å", "Si": "4 Rh (1 at 2.46 and 3 at 2.47 Å), 3 Mg at 2.84 Å and 3 Y at 3.03 Å"}, "shortest_distances_of_other_pairs_Å": {"Si–Si": 3.85}, "lowest_mixture_of_other_formulas": [{"formula": "YRh2Si2", "space_group": "I4/mmm", "share_of_atoms": 0.833, "formation_energy_eV_per_atom": -1.194, "structure_is_from": "the Materials Project"}, {"formula": "Mg", "share_of_atoms": 0.167}], "energy_above_that_mixture_meV_per_atom": 80}, "structure": {"cell": {"a": 4.176, "c": 6.671}, "sites": [["Y", "1a", 0, 0, 0], ["Mg", "1b", 0, 0, 0.5], ["Rh", "2d", "1/3", "2/3", 0.3556], ["Si", "2d", "1/3", "2/3", 0.7246]], "relaxed_in": "r²SCAN", "before_relaxation": {"source": "a calculated one from the Alexandria database", "space_group": "P-3m1", "cell": {"a": 4.211, "c": 6.632}, "sites": [["Y", "1a", 0, 0, 0], ["Mg", "1b", 0, 0, 0.5], ["Rh", "2d", "1/3", "2/3", 0.3532], ["Si", "2d", "1/3", "2/3", 0.7285]]}}, "notes_on_the_results": {"notes": ["No lower state came from starting with parallel spins."]}, "run_times": {"relaxation_and_ground_state": ["The learned potential PET-MAD, first guess at the structure, which DFT may not use (6 atoms): 10 s on 4 vCPUs (AMD EPYC).", "r²SCAN single point, 5 runs (6 atoms): from 5 s (450 k-points, light settings) to 19 s (450 k-points, spin-polarised, light settings) on 4 vCPUs (Intel Xeon), summing to 59 s.", "r²SCAN relaxation (6 atoms, 450 k-points, 6 steps): 16 s on 4 vCPUs (Intel Xeon).", "r²SCAN single point with band energies (6 atoms, 450 k-points, bands at 258 k-points): 28 s on 4 vCPUs (Intel Xeon).", "Together these used 7.5 vCPU-minutes."]}}